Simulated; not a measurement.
{"formula": "CsKPuCl6", "space_group": "P-31c", "property": "effective masses", "method": {"name": "r²SCAN+rVV10 without spin–orbit coupling or phonons, as the bare bands' conductivity masses, averaged over each edge's carriers at 300 K", "program": "The DFT code and BoltzTraP2 26.3.1"}, "notes": ["A carrier's mass is the harmonic mean over directions.", "The distance to the next band is the least at one k-point, among the states within 0.1 eV of the edge.", "The masses are averaged over magnetic domains.", "A density-of-states mass is that of one band with both spins which would hold as many carriers.", "The moments are held in their order, which a real crystal may have lost at 300 K. Another order, even of nearly the same energy, can halve or double a heavy mass.", "Values are capped at 50 mₑ. A heavier mass is only rough, and the interpolation's noise can make it far too light.", "In reality an actinide's 5f bands are much changed by spin–orbit coupling and by correlation, which are left out, so the figures for any edge that is made of them are only a rough guide.", "The remaining notes are on the crystal's structure and ground state.", "A partly filled 5f shell has several states in r²SCAN, and a calculation can end in one that is up to 0.1 eV per atom above the lowest, with another gap and another ranking of the magnetic orders.", "r²SCAN puts the filled 5f levels of plutonium too high and the empty ones too low, so the real gap may be much wider than r²SCAN's, as it was by 1.5 to 2 eV in our tests of three dioxides.", "With spin–orbit coupling a gap in r²SCAN+rVV10 is usually too narrow, so it needn't be nearer the real one than the gap without.", "r²SCAN+rVV10 can choose the wrong magnetic order, or give one to a crystal that really has none."], "caution": "Some of these results are doubtful; see the notes after them.", "values": {"electron_mass_mₑ": "over 50", "electron_masses_by_direction_mₑ": {"in the ab plane": "over 50", "along c": "over 50"}, "electron_density_of_states_mass_mₑ": 18, "effective_density_of_conduction_states_at_300_K_per_cm3": 1.9e+21, "conduction_bottom_at": "M", "distance_to_the_next_conduction_band_of_its_spin_eV": 0.0, "distance_to_the_conduction_bottom_of_the_other_spin_eV": 1.02, "hole_mass_mₑ": 22, "hole_masses_by_direction_mₑ": {"in the ab plane": 24, "along c": 19}, "hole_density_of_states_mass_mₑ": 7.0, "effective_density_of_valence_states_at_300_K_per_cm3": 4.6e+20, "valence_top_at": "Γ", "distance_to_the_next_valence_band_of_its_spin_eV": 0.0, "distance_to_the_valence_top_of_the_other_spin_eV": 0.75}, "structure": {"cell": {"a": 7.783, "c": 12.738}, "sites": [["Cs", "2b", 0, 0, 0], ["K", "2c", "1/3", "2/3", 0.25], ["Pu", "2d", "2/3", "1/3", 0.25], ["Cl", "12i", 0.0487, 0.401, 0.6341]], "relaxed_in": "r²SCAN+rVV10", "starting_structure": "a calculated one from the Alexandria database"}, "ground_state": {"method": "r²SCAN+rVV10", "program": "dft", "energy_above_hull_meV_per_atom": 62, "magnetic_order": "ferromagnetic", "kind_of_order_is_decided_in_this_method": false}, "notes_on_the_results": {"notes": ["The conduction band comes within 0.02 eV of its bottom at Γ too.", "Electrons, whose edge lies at M: 160 mₑ in the ab plane and 290 along c, with a harmonic mean of 190. Their band comes within 0.02 eV of that edge at Γ, where the gap counts as direct. Their density-of-states mass, that of one band with both spins which would hold as many carriers as all their valleys do, is 17.7 mₑ. At the edge's own wavevector, the next band of its spin lies 0.01 eV higher. Among the states within 0.1 eV of the edge, that vertical distance falls to zero. The other spin's edge lies about 1.02 eV higher.", "The gap of these bands, 1.27 eV, is well under HSE06's, 2.96, so their edges may be other states than the real ones, or have other shapes.", "The interpolation failed our checks on a uniform k-mesh of 96 points, so these masses are from one of 256, with any finer points near the band edges.", "The remaining notes are on the crystal's structure and ground state.", "The ground state's moments on plutonium are the spins alone, without the orbital moments that spin–orbit coupling brings. The real moments on plutonium, and their order, may be quite different, or they may vanish.", "The magnetic order is undecided, since the lowest states are too close to rank with confidence.", "A distortion to a lower symmetry strains the crystal by up to 1.8% and shifts atoms by up to 0.05 Å, which is averaged out in the structure that is given.", "The magnetic order is in doubt, since the runs that ranked the orders may have filled the orbitals differently."], "on_the_method": {"known_error": "We have no test on magnets or on bands as narrow as its electrons' and holes', whose masses depend strongly on the functional, and whose real carriers often hop as small polarons."}}, "run_times": {"this_property": ["r²SCAN+rVV10 single point with band energies, 10 runs (18 atoms, 60 k-points, spin-polarised): from 2.3 min (bands at 72 k-points) to 12 min (bands at 320 k-points) on 16 vCPUs (Intel Xeon), summing to 63 min.", "BoltzTraP2, band interpolation and Boltzmann transport, 2 runs (18 atoms, 13 bands): 4 s (64 irreducible k-points) and 6 s (355 irreducible k-points) on 4 vCPUs.", "Together these used 17 vCPU-hours."]}}